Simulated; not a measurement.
{"formula": "NaCu2PSe4", "space_group": "I-42m", "property": "effective masses", "method": {"name": "r²SCAN without spin–orbit coupling or phonons, as the bare bands' conductivity masses, averaged over each edge's carriers at 300 K", "program": "The DFT code and BoltzTraP2 26.3.1"}, "notes": ["A carrier's mass is the harmonic mean over directions.", "The distance to the next band is the least at one k-point, among the states within 0.1 eV of the edge.", "Coordinates of k are in the reciprocal axes of the conventional cell.", "The remaining notes are on the crystal's structure and ground state.", "r²SCAN puts Cu's and Ag's filled d levels too high, so such a compound's gap is typically 0.6 to 1.1 eV too narrow, and can close."], "caution": "Some of these results are doubtful; see the notes after them.", "structure": {"cell": {"a": 6.101, "c": 9.612}, "sites": [["Na", "2a", 0, 0, 0], ["Cu", "4d", 0, 0.5, 0.25], ["P", "2b", 0, 0, 0.5], ["Se", "8i", 0.2097, 0.2097, 0.3623]], "relaxed_in": "r²SCAN", "starting_structure": "a calculated one from the Alexandria database"}, "values": {"electron_mass_mₑ": 0.22, "electron_masses_by_direction_mₑ": {"in the ab plane": 0.24, "along c": 0.2}, "electron_density_of_states_mass_mₑ": 0.21, "effective_density_of_conduction_states_at_300_K_per_cm3": 2.4e+18, "conduction_bottom_at": "Γ", "distance_to_the_next_conduction_band_eV": 0.83, "hole_mass_mₑ": 0.85, "hole_masses_by_direction_mₑ": {"in the ab plane": 1.1, "along c": 0.61}, "hole_density_of_states_mass_mₑ": 1.4, "effective_density_of_valence_states_at_300_K_per_cm3": 4.2e+19, "valence_top_at": "zone-boundary point k = (0.5, 0.5, 0)", "distance_to_the_next_valence_band_eV": 0.43}, "ground_state": {"method": "r²SCAN", "program": "dft", "energy_above_hull_meV_per_atom": 27, "magnetic_order": "none"}, "notes_on_the_results": {"notes": ["The gap of these bands, 1.14 eV, is well under HSE06's with spin–orbit coupling, 1.96, so a light band's mass is probably too light."], "on_the_method": {"known_error": "These bands' gap is far from HSE06's, which our tests don't cover, and a light band's mass can then be off by a factor of two or more."}}, "run_times": {"this_property": ["r²SCAN single point with band energies, 2 runs (8 atoms, 75 k-points): 14 s (bands at 40 k-points) and 25 s (bands at 36 k-points) on 4 vCPUs (Intel Xeon).", "r²SCAN single point with band energies, 4 runs (8 atoms, 75 k-points): from 15 s (bands at 256 k-points) to 28 s (bands at 236 k-points) on 16 vCPUs (Intel Xeon), summing to 90 s.", "BoltzTraP2, band interpolation and Boltzmann transport (8 atoms, 4 bands, 532 irreducible k-points): 17 s on 4 vCPUs (AMD EPYC).", "Together these used 28 vCPU-minutes."]}}